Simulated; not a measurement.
{"formula": "TiAl3", "space_group": "I4/mmm", "property": "dilute substitutional solute", "of": {"solute": "Ni"}, "method": {"name": "r²SCAN supercell, relaxed in a fixed cell and corrected for its strain", "program": "dft", "known_error": "In pure non-magnetic metals, plain r²SCAN missed 22 measured heats of solution by 0.13 eV on average and up to 0.5, 32 changes of volume by 0.6 Å³ and up to 3.8, with transition metals' the worst, and 18 bindings with a vacancy by 0.07 eV and up to 0.2, and all three heats at saturation were 0.3 to 0.7 eV too high; no compound was checked."}, "notes": ["One atom of Ni took the place of one of Al or Ti in a supercell of 80 atoms that repeats every 8.6 Å, and the atoms were relaxed in the fixed cell. Each of seven unlike sites was calculated.", "An element's sites are numbered in the order in which the structure lists them."], "values": {"replaces": "Al", "site": ["Al", "4c", 0, 0.5, 0], "heat_of_solution_from_its_element_eV": -0.57, "chemical_potential_of_the_replaced_atom_for_that_heat_from_its_element_eV": -0.34, "heat_of_solution_at_saturation_eV": 0.52, "change_of_volume_Å3_per_solute_atom": -5.8}, "structure": {"cell": {"a": 3.853, "c": 33.607}, "sites": [["Ti", "4e", 0, 0, 0.0583], ["Ti", "4e", 0, 0, 0.3135], ["Al", "4c", 0, 0.5, 0], ["Al", "4d", 0, 0.5, 0.25], ["Al", "4e", 0, 0, 0.1873], ["Al", "4e", 0, 0, 0.4377], ["Al", "8g", 0, 0.5, 0.1236]], "relaxed_in": "r²SCAN", "starting_structure": "a calculated one from the Materials Cloud three-dimensional crystals database, as copied in the data set Massive Atomic Diversity"}, "ground_state": {"method": "r²SCAN", "program": "dft", "energy_above_hull_meV_per_atom": 0, "magnetic_order": "none"}, "notes_on_the_results": {"notes": ["Its heat of solution on Al1 is −0.57 eV, counted from ferromagnetic fcc Ni (space group Fm-3m), so dissolving it gives off heat. That is for the growth of the host that favours the solute most, with a chemical potential, counted from the element at 0 K, of −0.34 eV for Al, in equilibrium with solid TiAl₂ from the Materials Project. The heat would be −0.34 eV on Ti1, −0.24 eV on Ti2, −0.07 eV on Al4, −0.04 eV on Al5, 0.13 eV on Al2 and 0.74 eV on Al3, in the growth that favours each. So those differences needn't be site preferences. The Ni prefers the site of Al1 to that of Ti1 by 1.26 eV where the host is grown poorest in Al, and the site of Ti1 to that of Al1 by 0.11 eV where it is poorest in Ti. At saturation the heat on Al1 is 0.52 eV, with chemical potentials, counted from the elements at 0 K, of −1.10 eV for Ni and −0.34 eV for Al, in equilibrium with solid TiAl₂ from the Materials Project and solid Ti₆Ni₇Al₁₆ from the Materials Project. The higher the heat at saturation, the less dissolves.", "With the Ni on Al1, relaxing moves the nearest atoms: 8 Al by 0.12 Å inwards on average; 4 Ti by 0.05 Å outwards. The Ni stays on the site, and as nearest neighbours has 8 Al at 2.59 to 2.73 Å and 4 Ti at 2.80 Å. By the cell's stress and the host's bulk modulus, each atom of Ni would shrink the crystal by 5.8 Å³, or 37% of a mean atom's volume. The Ni has next to no moment.", "On Ti1 the Ni would change the volume by −4.5 Å³, ends 0.51 Å off the site, and has 8 Al at 2.57 to 2.66 Å. On Ti2 it would change the volume by −6.0 Å³, and has 12 Al at 2.64 to 2.94 Å. On Al4 it would change the volume by −4.8 Å³, and has 8 Al at 2.61 to 2.89 Å and 4 Ti at 2.76 Å. On Al5 it would change the volume by −5.3 Å³, and has 8 Al at 2.61 to 2.81 Å and 4 Ti at 2.89 to 2.95 Å.", "No site between the atoms was calculated. Each cell was relaxed again after the Ni had been pushed 0.3 Å off its place, so that no symmetry could hold it. That gained no more than 0.02 eV. A lower form may still have been missed. Zero-point motion and the entropy of vibrations are left out."]}, "run_times": {"this_property": ["Choice of a supercell: 3 s on 16 vCPUs (AMD EPYC).", "r²SCAN single point, 17 runs: from 40 s (16 atoms, 700 k-points) to 4.9 min (80 atoms, 140 k-points) on 16 vCPUs (AMD EPYC), summing to 40 min.", "r²SCAN relaxation in a fixed cell, 34 runs (80 atoms, 18 k-points): from 39 s (4 steps) to 5.4 min (spin-polarised, 9 steps) on 16 vCPUs (AMD EPYC), summing to 71 min.", "Together these used 30 vCPU-hours.", "Its runs, timed or not, include those on the perfect crystal, but not any shared ones behind its elements' energies and its competing phases."]}}